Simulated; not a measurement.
{"title": "HF breaking the Ge–Ge back bond of (*Ge)₃Ge(OCH₃), on Ge(111), with one H on each top Ge atom", "sort": "cleavage of a back bond", "process": "chemical etching, by neutral molecules or atoms in a vacuum, with no ions, light or solvent", "equation": "(*Ge)₃Ge(OCH₃) + HF(g) → (*Ge)₂GeF(OCH₃) + *GeH", "notation": "A star marks an atom that is bound to the rest of the solid, a dot a dangling bond, and (g) one molecule or atom in the gas.", "surface": "Ge(111), with one H on each top Ge atom. On the reacting Ge atom, OCH₃ took the place of H.", "molecules": ["HF, hydrogen fluoride"], "series": [{"series": "A molecule breaks one of a surface atom's bonds (the proton's relay: none; the surface: Ge(111), with one H on each top Ge atom; the site: 1; the bond: to *Ge (a back bond); the atom's end groups: (OCH₃); the atom's bonds to the solid: 3)", "what_changes": "the etchant", "here": "HF"}, {"series": "A molecule breaks one of a surface atom's bonds (the etchant: HF; the proton's relay: none; the surface: Ge(111), with one H on each top Ge atom; the site: 1; the bond: to *Ge (a back bond); the atom's bonds to the solid: 3)", "what_changes": "the atom's end groups", "here": "(OCH₃)"}, {"series": "A molecule breaks one of a surface atom's bonds (the etchant: HF; the proton's relay: none; the atom's end groups: (OCH₃); the atom's bonds to the solid: 3; the kind of bond: one to the solid)", "what_changes": "the surface and its site", "here": "Ge(111), with one H on each top Ge atom; site 1; (*Ge)₃Ge(OCH₃); bond to *Ge (a back bond)"}], "method": {"slab": "The slab was cut from the bulk crystal, with 3 bilayers and an H-capped back. The lowest bilayer and its H are held. For this record DFT relaxed all but the 27 held atoms of the slab's 76 (Ge₅₄CH₂₀O), in a periodic cell of 12.00 by 12.00 Å at 120° (1.25 nm²) that is 27.5 Å high.", "dft": "Plane-wave PAW DFT, with a cutoff of 570 eV (around which the plane waves fade out), a 2×2 mesh of k-points shifted from Γ by 0.5 and 0.5 of a step, Gaussian smearing of 0.01 eV and a dipole correction. Each gas is one molecule in a box, at the same cutoff. Structures were converged on r²SCAN+rVV10's own forces, to 0.03 eV/Å unless a doubt says otherwise, by our optimiser, in which a learned potential only chooses the next point. Each energy is then a single point with a search for lower electronic states, magnetic ones included. The values in HSE06-D3(BJ), rev-vdW-DF2, RPBE and ωB97M-V are such single points on r²SCAN+rVV10's structures, and not those methods' own minima or saddles. RPBE has no dispersion term, so can put a state that dispersion binds, as it does a large adsorbed molecule, far too high.", "search": "Paths were searched with the potential PET-MAD (PET-MAD-S 1.6, learned from r²SCAN without spin), with D3(BJ) added. From 3 choices of reacting atoms it relaxed 112 poses with the bonds half made, tried to climb from 16 of them to saddles, and drove the bonds from 10 other starts, and found 17 paths, repeats included. 2 of the lowest paths were then tried in DFT. The record gives one that runs downhill from the gas if there is one, and otherwise the lowest, preferring those without side reactions. Each saddle has a negative curvature in DFT, and was followed down on both sides. A lower path, or another reaction altogether, may exist. Any barrier between the gas and the path's start wasn't searched for in DFT. Beside those counts, a second search from 37 new starts, with another learned potential, offered DFT one further path.", "zero_point_terms": "They are harmonic, from the vibrations of 12 atoms at and around the reacting bonds, with all the others held.", "warnings": "The optimiser's points go through the program's interface for dynamics, which can warn of a trajectory's energy whenever the search jumps to an unrelated structure. A real change of electronic state at a given structure shows against its single point, and is then listed as a doubt."}, "known_errors": ["Where 17 saddles from the same search were set against experiments, mostly for small molecules on silicon and metals, r²SCAN+rVV10's energy from the gas was off by 0.38 eV on average (70% of their mean size), and too low in 16. Against seven measured activation energies of eliminations from silanes, halodisilanes and germanes in the gas, r²SCAN+rVV10 with zero-point terms was off by 0.18 eV on average (8%), and missed our mark on the changes between like reactions (0.28 eV off, or about 100% of their mean size). On those molecules ωB97M-V (7%) and CCSD(T) (5%) met our marks. The highest step of one atom's removal didn't predict the measured activation energies of eight whole etches of Si and SiO₂, and missed our mark. Three of those, all by halogens or their atoms, had a stage for which no path to a stable product was found, and the other five were off by 0.8 eV on average (about 80%).", "In a random 44 steps with a whole barrier, a harder search from another seed moved that by a mean 0.04 eV (3%), and lowered no highest saddle by over 0.05 eV, but in two it found only a barrier 0.3 or 0.5 eV (5 or 48%) higher. Of eight with a partial or stray path, it lowered one by 1.05 eV (75% of those barriers' mean). Of 11 with no barrier, it gave a saddle in one. ", "Energies are electronic ones, extrapolated to no smearing, with no zero-point, thermal or entropy terms and no spin–orbit coupling. They hold for this slab and coverage, and the slab's size wasn't varied for this case."], "reacting_bonds": {"mechanism_searched": "The reacting Ge atom gains F, and the Ge atom from which it parts gains H.", "site_and_mechanism": "directly", "bonds_to_form": ["Ge46–F77", "Ge39–H78"], "bonds_to_break": ["F77–H78", "Ge46–Ge39"]}, "outcome": "One saddle was found on the path.", "values": [{"quantity": "barrier"}, {"quantity": "saddle's energy from the gas"}, {"quantity": "reverse barrier"}, {"quantity": "adsorption energy", "definition": "The energy of the path's start less that of the reactants apart. It's negative where the gas binds, before it reacts. Only places near the reacting sites were searched.", "eV": {"r²SCAN+rVV10": -0.57, "HSE06-D3(BJ)": -0.55, "rev-vdW-DF2": -0.54, "RPBE": -0.3, "ωB97M-V": -0.54}, "agreement": "The slab's 4 methods with dispersion agree on the sign, and span 0.03 eV, or 5% of r²SCAN+rVV10's value. RPBE, without dispersion, has the same sign as r²SCAN+rVV10.", "zero_point_term_to_add_eV": {"r²SCAN+rVV10": 0.08}}, {"quantity": "reaction energy", "definition": "The energy of the path's end less that of the reactants apart. It's negative where the step releases energy. The product is the minimum in which this path ends, and may not be the lowest.", "eV": {"r²SCAN+rVV10": 0.27, "HSE06-D3(BJ)": 0.52, "rev-vdW-DF2": 0.38, "RPBE": 0.74, "ωB97M-V": 0.32}, "agreement": "The slab's 4 methods with dispersion agree on the sign, and span 0.25 eV, or 93% of r²SCAN+rVV10's value. RPBE, without dispersion, has the same sign as r²SCAN+rVV10.", "zero_point_term_to_add_eV": {"r²SCAN+rVV10": 0.0}}, {"quantity": "reaction energy to the lowest product found", "definition": "The same equation's energy, to the lowest product found, which was built from another form of it by exchanging the places of unlike groups on one or two atoms, and relaxed by DFT. No path to that product was calculated. This case's series take this value. Its route or site: directly. In it Ge39 is bonded to H78, Ge30, Ge54 and Ge48; Ge46 is bonded to F77, O72, Ge40 and Ge37; F77 is bonded to Ge46; H78 is bonded to Ge39.", "eV": {"r²SCAN+rVV10": 0.19, "HSE06-D3(BJ)": 0.43, "rev-vdW-DF2": 0.3, "RPBE": 0.65, "ωB97M-V": 0.26}, "agreement": "The slab's 4 methods with dispersion agree on the sign, and span 0.24 eV, or 126% of r²SCAN+rVV10's value. RPBE, without dispersion, has the same sign as r²SCAN+rVV10."}], "states": {"about": "All of these are r²SCAN+rVV10's, unless a key names another method. An atom's number is its place in the cell, and a bonded neighbour is any atom within about 1.3 times the sum of the covalent radii, which at a saddle can be a mere contact. Energies count from the surface before the step, with any arriving gas far away. An imaginary wavenumber is from DFT's curvature along a direction that the optimiser's model gave, so its size is a lower limit. Stiff vibrations are the harmonic ones above 1300 cm⁻¹, of the atoms around the reacting bonds alone. Bader's charges are left out where their basins were doubtful, and on a slab with covalent bonds between like atoms, where their signs can mislead. Löwdin's are on another scale, and are too positive by the electrons that their orbitals miss, as their mean shows. A slab's gap and edges are those of the whole thin slab at its k-points, surface states and underside included, so they aren't the material's own. Those points omit Γ, so they can overstate even the slab's gap, and serve only to compare states. Where a molecule has no bound empty level, its LUMO is a state of its box. The dipole is the whole cell's, and is positive where its positive end is on top.", "in_order": [{"state": "the surface before the step", "is": "a minimum", "lengths_Å": {"Ge46–Ge39": 2.42}, "stiff_vibrations_per_cm": [2049, 2053], "bonded_neighbours_Å": {"Ge39": "Ge46 2.42, Ge54 2.43, Ge30 2.43, Ge48 2.43", "Ge46": "O72 1.80, Ge39 2.42, Ge40 2.45, Ge37 2.45"}, "loewdin_charges_e": {"Ge39": 0.01, "Ge46": 0.5, "mean of all atoms": 0.03}, "gap_eV": {"r²SCAN+rVV10": 1.48, "HSE06-D3(BJ)": 1.82}, "band_edges_from_the_vacuum_eV": {"r²SCAN+rVV10": {"highest_filled": -4.67, "lowest_empty": -3.19}, "HSE06-D3(BJ)": {"highest_filled": -4.85, "lowest_empty": -3.02}}, "dipole_e_Å": 0.02}, {"state": "the arriving gas", "is": "a molecule of HF", "lengths_Å": {"F77–H78": 0.92}, "stiff_vibrations_per_cm": [4095], "bonded_neighbours_Å": {"F77": "H78 0.92", "H78": "F77 0.92"}, "loewdin_charges_e": {"F77": -0.46, "H78": 0.53, "mean of all atoms": 0.04}, "homo_lumo_gap_eV": {"r²SCAN+rVV10": 9.73, "HSE06-D3(BJ)": 10.74}}, {"state": "the path's start", "is": "a minimum", "energy_eV": -0.57, "lengths_Å": {"Ge46–F77": 3.78, "Ge39–H78": 3.32, "F77–H78": 0.96, "Ge46–Ge39": 2.43}, "stiff_vibrations_per_cm": [2086, 2087, 3168], "bonded_neighbours_Å": {"Ge39": "Ge46 2.43, Ge54 2.43, Ge48 2.44, Ge30 2.44", "Ge46": "O72 1.83, Ge39 2.43, Ge37 2.45, Ge40 2.45", "F77": "H78 0.96", "H78": "F77 0.96"}, "loewdin_charges_e": {"Ge39": 0.01, "Ge46": 0.46, "F77": -0.51, "H78": 0.45, "mean of all atoms": 0.03}, "gap_eV": {"r²SCAN+rVV10": 1.48, "HSE06-D3(BJ)": 1.82}, "dipole_e_Å": -0.19}, {"state": "the saddle", "is": "a saddle", "energy_eV": 1.55, "lengths_Å": {"Ge46–F77": 2.03, "Ge39–H78": 1.75, "F77–H78": 1.18, "Ge46–Ge39": 3.08}, "angles_deg": {"H78–F77–Ge46": 75, "Ge39–Ge46–F77": 67, "F77–H78–Ge39": 177, "Ge46–Ge39–H78": 40}, "imaginary_wavenumber_per_cm": 744, "stiff_vibrations_per_cm": [2038, 2043], "bonded_neighbours_Å": {"Ge39": "H78 1.75, Ge54 2.42, Ge30 2.43, Ge48 2.44", "Ge46": "O72 1.80, F77 2.03, Ge40 2.43, Ge37 2.44", "F77": "H78 1.18, Ge46 2.03", "H78": "F77 1.18, Ge39 1.75"}, "loewdin_charges_e": {"Ge39": -0.14, "Ge46": 0.77, "F77": -0.43, "H78": 0.26, "mean of all atoms": 0.03}, "gap_eV": {"r²SCAN+rVV10": 1.43, "HSE06-D3(BJ)": 1.78}, "dipole_e_Å": -0.02}, {"state": "the path's end", "is": "a minimum", "energy_eV": 0.27, "lengths_Å": {"Ge46–F77": 1.77, "Ge39–H78": 1.54, "F77–H78": 2.4, "Ge46–Ge39": 3.44}, "stiff_vibrations_per_cm": [2031, 2061, 2065], "bonded_neighbours_Å": {"Ge39": "H78 1.54, Ge30 2.39, Ge54 2.41, Ge48 2.41", "Ge46": "F77 1.77, O72 1.80, Ge37 2.45, Ge40 2.46", "F77": "Ge46 1.77", "H78": "Ge39 1.54"}, "loewdin_charges_e": {"Ge39": 0.14, "Ge46": 0.93, "F77": -0.5, "H78": -0.08, "mean of all atoms": 0.03}, "gap_eV": {"r²SCAN+rVV10": 1.55, "HSE06-D3(BJ)": 1.89}, "dipole_e_Å": -0.04}]}, "structures": {"about": "Positions in Å of the reacting groups and the atoms that hold them, with the vacuum along +z. The minima and saddles are r²SCAN+rVV10's. The slab is periodic in its plane, so two bonded atoms may be printed a cell apart.", "the path's start": "Ge30 4.00 4.61 11.61; Ge37 1.99 8.09 14.05; Ge39 4.00 4.57 14.06; Ge40 6.03 8.09 14.07; Ge46 4.00 6.90 14.76; Ge48 6.02 3.45 14.86; Ge54 1.99 3.45 14.86; O72 3.96 6.76 16.58; F77 4.02 4.51 17.69; H78 4.00 5.38 17.28", "the saddle": "Ge30 4.01 4.65 11.62; Ge37 1.91 8.11 14.08; Ge39 4.00 4.64 14.05; Ge40 6.11 8.14 14.07; Ge46 4.02 7.52 15.15; Ge48 5.96 3.40 14.78; Ge54 2.04 3.44 14.80; O72 3.82 8.66 16.53; F77 4.44 6.11 16.55; H78 4.30 5.51 15.54", "the path's end": "Ge30 4.00 4.53 11.49; Ge37 1.95 8.18 14.15; Ge39 4.00 4.52 13.88; Ge40 6.06 8.17 14.15; Ge46 4.00 7.62 15.38; Ge48 6.00 3.53 14.81; Ge54 2.01 3.53 14.81; O72 3.92 8.83 16.70; F77 4.05 6.17 16.39; H78 3.99 6.06 14.00"}, "run_times": ["relaxations with the learned potential PET-MAD and D3(BJ) (76 atoms): 77 s on 8 vCPUs (AMD EPYC).", "r²SCAN+rVV10 relaxation, with the learned potential PET-MAD choosing the steps, 8 runs (76 to 78 atoms): 93 to 541 s each on 16 vCPUs (AMD EPYC, AMD EPYC 9755, Intel Xeon).", "r²SCAN+rVV10 single point, with a search for lower electronic states, 11 runs (76 to 78 atoms): 127 to 626 s each on 16 vCPUs (AMD EPYC, AMD EPYC 9755, Intel Xeon).", "search for the step's paths with the learned potential PET-MAD and D3(BJ) (78 atoms): 1,101 s on 16 vCPUs (AMD EPYC).", "starts for a second search with the learned potential PET-MAD and D3(BJ) (78 atoms): 275 s on 8 vCPUs (AMD EPYC).", "searches for saddles and their ends with a learned potential, and not DFT (78 atoms): 23 s on one shared H100.", "single points on a second search's paths with the learned potential PET-MAD and D3(BJ) (78 atoms): 71 s on 4 vCPUs (AMD EPYC).", "r²SCAN+rVV10 relaxation of a molecule in the DFT code, with the learned potential PET-MAD choosing the steps (2 atoms): 11 s on 8 vCPUs (AMD EPYC).", "r²SCAN+rVV10 single point of a molecule in the DFT code, with a search for lower electronic states (2 atoms): 17 s on 8 vCPUs (AMD EPYC).", "r²SCAN+rVV10 search for saddles and their ends in the DFT code, with the learned potential PET-MAD choosing the steps (78 atoms): 925 s on 16 vCPUs (AMD EPYC).", "rev-vdW-DF2 single point, with a search for lower electronic states, 2 runs (76 to 78 atoms): 117 to 194 s each on 16 vCPUs (AMD EPYC 9755, Intel Xeon).", "RPBE single point, with a search for lower electronic states, 2 runs (76 to 78 atoms): 132 to 183 s each on 16 vCPUs (AMD EPYC 9755, Intel Xeon).", "HSE06-D3(BJ) single point, with a search for lower electronic states (78 atoms): 25 s on one H100.", "ωB97M-V single point, with a search for lower electronic states (78 atoms): 66 s on one H100.", "rev-vdW-DF2 single point of a molecule in the DFT code, with a search for lower electronic states (2 atoms): 9 s on 8 vCPUs (AMD EPYC).", "RPBE single point of a molecule in the DFT code, with a search for lower electronic states (2 atoms): 6 s on 8 vCPUs (AMD EPYC).", "HSE06-D3(BJ) single point of a molecule in the DFT code, with a search for lower electronic states (2 atoms): 12 s on 8 vCPUs (AMD EPYC).", "ωB97M-V single point of a molecule in the DFT code, with a search for lower electronic states (2 atoms): 30 s on 8 vCPUs (AMD EPYC).", "HSE06-D3(BJ) single point, with a search for lower electronic states (76 atoms): 886 s on 16 vCPUs (AMD EPYC).", "ωB97M-V single point, with a search for lower electronic states (76 atoms): 3,121 s on 16 vCPUs (AMD EPYC).", "rev-vdW-DF2 single points on 3 structures in the DFT code, with a search for lower electronic states (78 atoms): 289 s on 16 vCPUs (AMD EPYC).", "RPBE single points on 3 structures in the DFT code, with a search for lower electronic states (78 atoms): 746 s on 16 vCPUs (Intel Xeon).", "HSE06-D3(BJ) single points on 3 structures in the DFT code, with a search for lower electronic states (78 atoms): 2,830 s on 16 vCPUs (AMD EPYC).", "ωB97M-V single points on 3 structures in the DFT code, with a search for lower electronic states (78 atoms): 11,889 s on 16 vCPUs (Intel Xeon).", "r²SCAN+rVV10 force constants by finite differences in the DFT code, 4 runs (76 to 78 atoms): 947 to 2,199 s each on 16 vCPUs (AMD EPYC, Intel Xeon).", "r²SCAN+rVV10 force constants by finite differences in the DFT code (2 atoms): 25 s on 8 vCPUs (AMD EPYC)."]}